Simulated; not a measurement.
{"formula": "Al2(SeO3)3·6H2O", "space_group": "P-62c", "property": "electric field gradients and quadrupole couplings", "method": {"name": "r²SCAN+rVV10", "program": "dft", "known_error": "In our tests on 74 crystals, 83 quadrupole couplings of various elements lay typically 10% from the measured ones, and within 25% four times in five, though small ones can be far off."}, "notes": ["The gradients are for atoms at rest. Vzz is the tensor's principal value of largest size. A coupling is the size of eQVzz/h, for the isotope's tabulated quadrupole moment Q (Stone, IAEA, INDC(NDS)-0833, 2021). A site's number counts its element's sites in the structure's order.", "Our tests had no ²H. Where water or a CH₃, NH₃ or NH₄ group turns, a measured coupling is an average, and can be far smaller.", "The remaining notes are on the crystal's structure and ground state.", "In a crystal of molecules, the gap in r²SCAN+rVV10 was typically 35 to 45% narrower than by G₀W₀ in our tests."], "caution": "The crystal's structure or ground state is in some doubt; see the notes after the results.", "structure": {"cell": {"a": 8.688, "c": 10.618}, "sites": [["Al", "4f", "1/3", "2/3", 0.0299], ["H", "12i", 0.0541, 0.4801, 0.5987], ["H", "12i", 0.1947, 0.4166, 0.6381], ["Se", "6h", 0.1274, 0.7493, 0.25], ["O", "6h", 0.3129, 0.2251, 0.25], ["O", "12i", 0.133, 0.6228, 0.1266], ["O", "12i", 0.164, 0.4808, 0.5737]], "relaxed_in": "r²SCAN+rVV10", "starting_structure": "a calculated one from the Materials Project"}, "values": {"sites": {"Al": {"Vzz_1e21_V_per_m2": -0.29, "asymmetry": 0.0, "Vzz_axis": "along c", "isotope": "27Al", "quadrupole_coupling_size_MHz": 1.01, "highest_NQR_line_MHz": 0.303}, "H1": {"Vzz_1e21_V_per_m2": 3.03, "asymmetry": 0.15, "isotope": "2H", "quadrupole_coupling_size_MHz": 0.209, "highest_NQR_line_MHz": 0.165}, "H2": {"Vzz_1e21_V_per_m2": 2.69, "asymmetry": 0.19, "isotope": "2H", "quadrupole_coupling_size_MHz": 0.186, "highest_NQR_line_MHz": 0.148}, "Se": {"Vzz_1e21_V_per_m2": -36.4, "asymmetry": 0.16}, "O1": {"Vzz_1e21_V_per_m2": 14.6, "asymmetry": 0.26, "isotope": "17O", "quadrupole_coupling_size_MHz": 9.03, "highest_NQR_line_MHz": 2.67}, "O2": {"Vzz_1e21_V_per_m2": 13.5, "asymmetry": 0.28, "isotope": "17O", "quadrupole_coupling_size_MHz": 8.36, "highest_NQR_line_MHz": 2.47}, "O3": {"Vzz_1e21_V_per_m2": -14.1, "asymmetry": 0.53, "isotope": "17O", "quadrupole_coupling_size_MHz": 8.71, "highest_NQR_line_MHz": 2.49}}}, "ground_state": {"method": "r²SCAN+rVV10", "program": "dft", "energy_above_hull_meV_per_atom": 2, "magnetic_order": "none"}, "notes_on_the_results": {"notes": ["By Löwdin's projections, Al's p orbital along the axis of Vzz holds 0.43 electrons, and the two across it 0.40 each on average. These counts move charge from anions to cations, so they compare only between sites with like neighbours, and to about 0.03 electron. In our tests an imbalance of under 0.2 electron followed the gradient poorly.", "The remaining notes are on the crystal's structure and ground state.", "Learned potentials relaxed some other structures of this formula and put them higher, and DFT didn't calculate them, so one may still be lower."]}, "run_times": {"this_property": ["r²SCAN+rVV10 single point with electric field gradients (64 atoms, 100 k-points): 25 s on 16 vCPUs (Intel Xeon).", "r²SCAN+rVV10 single point (64 atoms, 100 k-points): 78 s on 16 vCPUs (Intel Xeon).", "Together these used 27 vCPU-minutes."]}}